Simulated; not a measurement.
{"material": "amorphous Si₈₈Al₁₂ oxynitride with 37% N", "nominal_atomic_percent": {"Al": 4.55, "N": 22.97, "O": 39.11, "Si": 33.37}, "how_its_cells_were_made": "The learned potential PET-MAD-S 1.6 cooled 6 melts of about 100 atoms (starting temperature 4100 to 4500 K) at 90 to 99 K/ps, with its pressure corrected to DFT's, to 45% of their starting temperature, and then to 300 K in a few ps. VASP, in r²SCAN+rVV10 without spin, then relaxed each glass's atoms and volume at 0 K. Springs kept the hot anions from pairing. So fast a quench leaves more disorder than a real glass has, and the composition may really crystallise or unmix.", "cell": "Number 6 of 6. One cell's values scatter about the glass's.", "atoms_in_the_cell": {"Al": 5, "N": 23, "O": 39, "Si": 33}, "structure": {"method": "A learned potential's quench, last relaxed in r²SCAN+rVV10 by our DFT code.", "cubic_cell_side_angstrom": 10.813, "positions_angstrom": {"Al": [[6.54, 2.71, 3.25], [8.01, 4.71, 7.52], [7.96, 0.89, 1.34], [3.74, 0.06, 8.34], [1.95, 3.4, 0.97]], "N": [[4.69, 8.04, 5.55], [8.78, 10.81, 3.08], [2.4, 8.13, 6.78], [8.87, 8.25, 1.68], [6.4, 1.53, 6.81], [6.42, 5.46, 8.2], [7.19, 2.53, 1.58], [6.8, 9.56, 6.26], [10.5, 0.25, 8.35], [9.48, 5.77, 7.25], [0.12, 7.19, 5.85], [7.91, 2.21, 4.48], [2.35, 3.17, 5.08], [7.68, 10.75, 8.72], [7.03, 8.53, 3.69], [9.25, 8.85, 7.37], [9.26, 1.03, 0.04], [5.39, 7.02, 10.28], [4.93, 1.05, 9.23], [2.23, 8.7, 4.17], [4.24, 10.5, 6.61], [2.44, 1.31, 8.59], [3.53, 6.26, 8.43]], "O": [[8.2, 6.89, 10.07], [1.62, 5.24, 6.83], [9.46, 9.24, 10.12], [4.32, 4.88, 6.31], [2.59, 2.64, 2.42], [6.19, 4.81, 3.61], [6.01, 0.11, 4.3], [6.69, 10.52, 1.69], [1.76, 5.13, 0.64], [8.38, 6.14, 3.63], [2.56, 6.25, 4.88], [3.18, 2.89, 10.69], [10.7, 4.23, 5.19], [8.51, 3.02, 7.34], [4.03, 8.9, 8.63], [4.33, 3.59, 8.5], [0.16, 2.67, 9.33], [10.73, 7.03, 0.11], [7.34, 4.33, 5.78], [0.47, 9.76, 1.86], [10.49, 8.6, 3.74], [10.72, 1.79, 4.27], [6.78, 8.14, 8.34], [4.45, 7.01, 3.25], [0.61, 9.91, 6.02], [4.6, 5.17, 1.46], [9.0, 3.73, 10.69], [3.72, 4.56, 3.81], [6.92, 6.74, 5.61], [0.54, 2.19, 6.79], [7.05, 2.52, 9.55], [6.64, 4.73, 0.01], [9.19, 0.35, 5.84], [0.34, 2.75, 1.1], [4.91, 2.37, 3.8], [1.57, 7.3, 2.08], [6.68, 6.66, 1.77], [2.6, 7.56, 10.57], [0.63, 7.15, 8.41]], "Si": [[5.8, 5.9, 0.65], [9.32, 7.82, 0.05], [3.48, 7.53, 4.46], [6.5, 1.28, 8.64], [7.44, 3.32, 0.1], [1.23, 8.48, 5.59], [10.8, 5.5, 6.15], [3.89, 7.46, 9.59], [3.7, 2.3, 9.33], [0.7, 2.77, 5.31], [10.1, 7.37, 7.38], [0.79, 1.6, 8.3], [1.13, 8.6, 2.88], [4.78, 5.46, 3.01], [4.72, 5.03, 7.92], [9.78, 9.47, 2.53], [6.38, 8.24, 5.27], [5.78, 0.13, 5.97], [7.57, 2.57, 6.11], [10.13, 2.55, 10.73], [3.4, 2.9, 3.7], [7.8, 7.38, 2.68], [2.93, 4.77, 5.49], [9.25, 10.77, 9.55], [3.93, 8.85, 6.84], [10.12, 10.3, 6.88], [1.44, 6.67, 0.58], [6.77, 6.81, 9.21], [7.29, 5.5, 4.67], [2.04, 6.7, 7.67], [6.98, 10.17, 3.22], [7.62, 9.35, 7.72], [9.22, 1.13, 4.39]]}}, "density": {"method": "The volume that VASP's r²SCAN+rVV10 gave after the learned potential's quench.", "known_error": "It was 4% from the measured density (root mean square) in 45 oxide glasses and dense films.", "g_per_cm3": 2.64}, "thermal_conductivity": {"method": "Calculated by the harmonic theory of Allen and Feldman, in r²SCAN+rVV10 without spin, by our plane-wave PAW DFT code. That relaxed the cell's atoms again at its volume, to 0.003 eV/Å, and found its force constants by perturbation theory, at 500 eV and Γ. They were interpolated to 4×4×4 wavevectors, with the long-ranged forces of the Born charges. A mode's diffusivity sums its couplings to the others by the heat flux, and we gave that sum's delta function a Gaussian's standard deviation of 1.7 meV, which is four spacings of the lower half of the modes. The modes have Bose–Einstein statistics, and the structure is frozen at every temperature. Anharmonicity, the long free paths of sound waves, any electrons' heat and a film's interfaces are left out.", "known_error": "It usually reads low, and it failed its check on films. For about 55 bulk oxide glasses at room temperature, it gave a median 0.8 of the measured value, and 0.65 to 1.1 for eight in ten. About a quarter of those were measured as diffusivities, which we multiplied by our own heat capacities. For 19 oxide and nitride films the median was 0.8 too, but that range was 0.5 to 1.6, and it predicted the changes between one laboratory's films no better than assuming none. In–Zn and In–Ga–Zn oxides read 0.45 to 0.75, and no oxide of Hf or Zr could be checked. Other temperatures are nearly unchecked, and the cold values can be much lower still, as Si₃N₄'s was at 100 K.", "at_300_k_w_per_m_k": 1.05, "along_x_y_and_z_at_300_k_w_per_m_k": [1.11, 0.991, 1.04], "by_temperature_w_per_m_k": {"100 K": 0.421, "150 K": 0.649, "200 K": 0.821, "250 K": 0.95, "300 K": 1.05, "400 K": 1.18, "500 K": 1.27, "600 K": 1.32}}, "dielectric_response": {"method": "Perturbation theory in r²SCAN+rVV10 by our DFT code, on a shifted 2×2×2 mesh, with the ions' part from the harmonic modes at Γ. One soft mode can dominate that part in a cell.", "known_error": "These weren't themselves checked against measurements. In 356 oxide cells both constants were a median 2% above those of a method in VASP, whose static constant erred by about 25% against measured oxides. That one was 1.6 to 1.8 times too high for five of nine films with much La or Zr, and only 0.4 to 0.6 of the four highest measured constants, those of Nb₂O₅, SrTa₂O₆, LaLuO₃ and a bismuth borate.", "electronic_dielectric_constant": 2.85, "static_dielectric_constant": 5.85, "mean_born_charges_e": {"Al": 2.69, "N": -2.14, "O": -1.79, "Si": 3.21}}, "run_times": ["r²SCAN+rVV10 relaxation, perturbation theory with a field and Allen–Feldman sums in our DFT code (100 atoms): 337 s on 16 vCPUs (AMD EPYC)."]}